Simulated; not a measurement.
{"formula": "Fr2BiCuCl6", "space_group": "Fm-3m", "property": "orbital make-up of the electronic states", "method": {"name": "r²SCAN+rVV10, with Löwdin's projections of the states", "program": "our DFT code", "known_error": "In our tests on 61 crystals, our DFT code and VASP agreed within 0.05 eV on a centre and 1 point on a share nine times in ten, but another choice of orbitals often changes a share by 10 to 60% of itself, and typically moves a centre by 0.1 eV, or by 0.3 for an early metal's d and 0.7 for a metal's p."}, "notes": ["Our DFT code projects the states on free atoms' orbitals, made orthogonal by Löwdin's method, and our own script averages over energy, so counts and shares are approximate.", "A shell's centre is the mean energy of the middle 80% of its filled states, over all its element's atoms, and its marks are the means around their 10% and 90% points. Its count includes its share of the bonds, so a formally empty shell has one too.", "Energies are from the valence-band top, and states are counted down to −12 eV, or −17 for Bi 6s, Bi 6p and Cl 3p. A shell may have gaps between its marks, so its centre is a mean and needn't be a level. Weight in a distant band can pull a mark far out, and the centre too.", "The shares of the highest filled and the lowest empty state are means over any states that are degenerate with them. Those within 0.3 eV can differ, since a flatter band nearby can outweigh that state.", "The rest of the states lies in shells that aren't named, such as most elements' outer s, or in no orbital, as between the atoms. Most metals' empty p shells aren't projected on, so their neighbours' counts and shares take in part of that weight.", "These states are calculated without spin–orbit coupling, which would split Bi 6p.", "The remaining notes are on the crystal's structure and ground state.", "Nearly all the compounds of Fr from which the hull is built are copies of like elements' compounds, so a missing competing phase is likelier than usual.", "r²SCAN binds monovalent Cu in halides too weakly against divalent Cu and the metal, by 0.3 to 0.5 eV for each Cu atom in our tests against measurement. So it makes the real CuCl, CuBr and CuI unstable, and halides with less Cu too stable.", "r²SCAN+rVV10 puts Cu's and Ag's filled d levels too high, so such a compound's gap is typically 1 to 2 eV too narrow, and can close.", "With spin–orbit coupling a gap in r²SCAN+rVV10 is usually too narrow, so it needn't be nearer the real one than the gap without."], "structure": {"cell": {"a": 10.466}, "sites": [["Fr", "8c", 0.25, 0.25, 0.25], ["Bi", "4a", 0, 0, 0], ["Cu", "4b", 0.5, 0.5, 0.5], ["Cl", "24e", 0.2606, 0, 0]], "relaxed_in": "r²SCAN+rVV10", "starting_structure": "a guess, made by putting other elements into another crystal's structure, with its cell estimated from like compounds, by learned potentials and a fit to DFT's volumes"}, "values": {"filled_shells": {"Bi 6s": {"electrons_per_atom": 2.0, "centre_eV": -10.79, "lower_mark_eV": -14.6, "upper_mark_eV": -3.5}, "Bi 6p": {"electrons_per_atom": 1.9, "centre_eV": null, "lower_mark_eV": null, "upper_mark_eV": -1.7}, "Cu 3d": {"electrons_per_atom": 9.8, "centre_eV": -0.99, "lower_mark_eV": -2.7, "upper_mark_eV": -0.4}, "Cl 3p": {"electrons_per_atom": 5.6, "centre_eV": -3.69, "lower_mark_eV": -5.7, "upper_mark_eV": -2.7}}, "shares_within_0.3_eV_of_the_valence_band_top_percent": {"Cu 3d": 67, "Cl 3p": 25, "Bi 6s": 3, "Bi 6p": 2, "the rest": 2}, "shares_within_0.3_eV_of_the_conduction_band_bottom_percent": {"Bi 6p": 57, "Cl 3p": 9, "Cu 3d": 1, "the rest": 32}, "shares_of_the_highest_filled_state_percent": {"Cu 3d": 65, "Cl 3p": 30, "Bi 6s": 4, "the rest": 1}, "shares_of_the_lowest_empty_state_percent": {"Bi 6p": 58, "Cl 3p": 6, "Cu 3d": 1, "the rest": 35}}, "ground_state": {"method": "r²SCAN+rVV10", "program": "our DFT code", "energy_above_hull_meV_per_atom": 4, "magnetic_order": "none"}, "notes_on_the_results": {"notes": ["Part of Bi 6p lies far down, among the s bands, which pull its lower mark down to −16.0 eV, and can pull its centre too, which comes out at −6.40 eV, so neither is given as a value."]}, "run_times": {"this_property": ["Our DFT code, r²SCAN+rVV10 single point with density of states (10 atoms, 4×4×4 k-mesh, 9×9×9 k-mesh for the density of states): 8 s on 16 vCPUs (AMD EPYC)."]}}